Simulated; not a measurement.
{"formula": "YBi", "space_group": "Fm-3m", "property": "band gap", "method": {"name": "HSE06, without phonons or spin–orbit coupling, but for the values that name the coupling", "program": "dft", "known_error": "In our tests HSE06 closed several narrow gaps, of up to 0.3 eV, and an optical one of 0.75 eV. A zero can also be false where the real crystal has a lower symmetry."}, "values": {"band_gap_eV": 0.0, "band_gap_with_spin_orbit_eV": 0.0}, "measured": ["Measured: band gap 0 eV (metallic, no gap)."], "structure": {"cell": {"a": 6.293}, "sites": [["Y", "4a", 0, 0, 0], ["Bi", "4b", 0.5, 0.5, 0.5]], "relaxed_in": "r²SCAN+rVV10", "starting_structure": "a calculated one from the Materials Project"}, "ground_state": {"method": "r²SCAN+rVV10", "program": "dft", "energy_above_hull_meV_per_atom": 0, "band_gap_eV": 0.0, "band_gap_with_spin_orbit_eV": 0.0, "magnetic_order": "none"}, "notes_on_the_results": {"notes": ["When HSE06 is made self-consistent with spin–orbit coupling, there is still no gap.", "The remaining notes are on the crystal's structure and ground state.", "Spin–orbit coupling takes the ground state's density of states at the Fermi level from 0.11 to 0.15 per eV per atom."]}, "run_times": {"this_property": ["HSE06 single point with band energies (2 atoms, 6×6×6 k-mesh, bands at 1 k-point): 8 s on 16 vCPUs (AMD EPYC).", "r²SCAN+SOC single point with band energies (2 atoms, 432 k-points, with a search for the band edges): 15 s on 4 vCPUs (Intel Xeon).", "HSE06+SOC single point (2 atoms, 6×6×6 k-mesh): 20 s on 16 vCPUs (AMD EPYC).", "r²SCAN single point, 2 runs (2 atoms): 3 s (5×5×5 k-mesh) and 4 s (15×15×15 k-mesh) on 4 vCPUs (Intel Xeon).", "r²SCAN single point with band energies (2 atoms, 9×9×9 k-mesh, bands at 132 k-points): 4 s on 4 vCPUs (Intel Xeon).", "Together these used 9.2 vCPU-minutes."]}}